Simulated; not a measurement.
{"formula": "WAlGe", "space_group": "F222", "property": "orbital make-up of the electronic states", "method": {"name": "r²SCAN, with Löwdin's projections of the states", "program": "our DFT code", "known_error": "In our tests on 61 crystals, our DFT code and VASP agreed within 0.05 eV on a centre and 1 point on a share nine times in ten, but another choice of orbitals often changes a share by 10 to 60% of itself, and typically moves a centre by 0.1 eV, or by 0.3 for an early metal's d and 0.7 for a metal's p."}, "notes": ["Our DFT code projects the states on free atoms' orbitals, made orthogonal by Löwdin's method, and our own script averages over energy, so counts and shares are approximate.", "A shell's centre is the mean energy of the middle 80% of its filled states, over all its element's atoms, and its marks are the means around their 10% and 90% points. Its count includes its share of the bonds, so a formally empty shell has one too.", "Energies are from the Fermi level, and states are counted down to −17 eV. A shell may have gaps between its marks, so its centre is a mean and needn't be a level. Weight in a distant band can pull a mark far out, and the centre too.", "Densities of states are of both spins, and are converged to about 5%, except beside narrow peaks and in dips. Those at the Fermi level are averaged over about 0.1 eV, so beside a steep edge they take in its tail.", "The rest of the states lies in shells that aren't named, such as most elements' outer s, or in no orbital, as between the atoms. Most metals' empty p shells aren't projected on, so their neighbours' counts and shares take in part of that weight.", "These states are calculated without spin–orbit coupling, which would split W 5d."], "caution": "The crystal's structure or ground state is in some doubt; see the notes after the results.", "values": {"filled_shells": {"W 5d": {"electrons_per_atom": 5.3, "centre_eV": -2.7, "lower_mark_eV": -6.2, "upper_mark_eV": -0.7}, "Al 3p": {"electrons_per_atom": 2.1, "centre_eV": -4.48, "lower_mark_eV": -10.4, "upper_mark_eV": -1.6}, "Ge 4s": {"electrons_per_atom": 1.3, "centre_eV": -9.27, "lower_mark_eV": -12.4, "upper_mark_eV": -3.8}, "Ge 4p": {"electrons_per_atom": 2.7, "centre_eV": -4.48, "lower_mark_eV": -9.0, "upper_mark_eV": -1.7}}, "states_at_the_fermi_level_per_eV_per_atom": 0.42, "mean_states_per_eV_per_atom_in_ranges_from_the_fermi_level": {"−1.5 to 0 eV": 0.33, "−0.3 to 0 eV": 0.4, "0 to 0.3 eV": 0.47, "0 to 1.5 eV": 0.26}, "shares_at_the_fermi_level_percent": {"W 5d": 79, "Ge 4p": 8, "Al 3p": 7, "Ge 4s": 1, "the rest": 4}, "states_at_the_fermi_level_per_eV_per_atom_of_its_element": {"W 5d": 1.01, "Al 3p": 0.088, "Ge 4s": 0.015, "Ge 4p": 0.11}}, "structure": {"cell": {"a": 4.829, "b": 8.436, "c": 8.824}, "sites": [["W", "4a", 0, 0, 0], ["W", "4c", 0.25, 0.25, 0.25], ["Al", "8f", 0, 0.3373, 0], ["Ge", "8i", 0.25, 0.5893, 0.25]], "relaxed_in": "r²SCAN", "starting_structure": "a calculated one from the Alexandria database"}, "ground_state": {"method": "r²SCAN", "program": "our DFT code", "energy_above_hull_meV_per_atom": 57, "magnetic_order": "none"}, "notes_on_the_results": {"notes": ["Within 1.5 eV of the Fermi level the density of states, per eV and atom and averaged over about 0.1 eV, is highest (0.60) at the lower end of that range. Within 1.5 eV of the Fermi level it is lowest (0.029) at +1.00 eV.", "The remaining notes are on the crystal's structure and ground state.", "Another structure of this formula, one built by analogy with a form of MoAlGe, in space group P3_212, lies 37 meV per atom below the crystal."]}, "run_times": {"this_property": ["Our DFT code, r²SCAN single point with density of states (6 atoms, 9×9×9 k-mesh, 17×17×17 k-mesh for the density of states): 25 s on 16 vCPUs (AMD EPYC)."]}}